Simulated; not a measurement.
{"formula": "Hg2Cd2ZnSe5", "space_group": "I-4m2", "property": "lattice thermal conductivity", "of": {"temperature_K": 600}, "method": {"name": "the phonons' Boltzmann equation with three-phonon, four-phonon and isotope scattering, and wave-like tunnelling between branches, on forces from r²SCAN+rVV10", "program": "The DFT code, phono3py 4.13 and FourPhonon 1.3, with our own scripts for the force constants", "known_error": "In our tests near 300 K, some in PBEsol, crystals that were too anharmonic for this method or had imaginary modes came out at 0.3 to 4 times the measured value."}, "notes": ["Hg and Cd are ordered here on sites with like surroundings, over which a real sample may mix them at random. The conductivity is the ordered model's. Scattering by disorder is left out, so the disordered alloy's may be several times lower, above all where it mixes unlike masses.", "An element's sites are numbered in the order in which the structure lists them.", "Wavevectors q are in the reciprocal axes of the conventional cell.", "The values leave out spin–orbit coupling."], "caution": "Some of these results are doubtful; see the notes after them.", "structure": {"cell": {"a": 4.239, "c": 30.427}, "sites": [["Hg", "4e", 0, 0, 0.1977], ["Cd", "4e", 0, 0, 0.406], ["Zn", "2a", 0, 0, 0], ["Se", "2c", 0, 0.5, 0.25], ["Se", "4f", 0, 0.5, 0.0424], ["Se", "4f", 0, 0.5, 0.6452]], "relaxed_in": "r²SCAN+rVV10", "starting_structure": "a calculated one, made by putting other elements into a structure from the Materials Project or the Crystallography Open Database and relaxing it with the learned potential PET-OMat"}, "values": {"conductivity_W_per_m_K": null}, "ground_state": {"method": "r²SCAN+rVV10", "program": "dft", "energy_above_hull_meV_per_atom": 23, "magnetic_order": "none"}, "notes_on_the_results": {"notes": ["The conductivity isn't settled, since in displacements as large as thermal motion's at 600 K the cubic forces are 35.3% of the harmonic ones, and we trust force constants of the lattice at rest only up to 30%. The fitted force constants give no imaginary phonon.", "Its phonons' widths are on average 28.8% of their frequencies, counting none as over 100%, where we trust this perturbation theory only up to 8%. Without four-phonon scattering, whose calculated rates are unsure once they are so high, the mean width would be 9.1%. The solution itself came to 0.37 W/(m K), as a mean over directions. That and the figures below may be far off, and count as no values. In our tests, crystals that were too anharmonic mostly came out at 0.4 to 0.9 times their measured conductivities, but CuI at 4 times. The force constants were fitted to the forces in 128 randomly displaced supercells, without the long-range forces of Born charges, for which the crystal's gap in r²SCAN+rVV10 is too narrow.", "By direction, the solution came to 0.41 W/(m K) in the plane of a and b, and 0.28 along c.", "The heat capacity is 1.50 MJ/(m³ K). In displacements as large as classical thermal motion's, the cubic forces are 35% of the harmonic ones. The strongest bonds set that figure, which says little of a loosely held atom. Over all the modes, most of which carry little heat, the phonons' widths are on average 28.8% of their frequencies, and would be 9.1% without four-phonon scattering. Four-phonon collisions make 46% of the scattering of those that carry the heat.", "Half of the heat is carried by phonons below 63 cm⁻¹, and nine tenths below 125, in a spectrum that reaches 211. Half is carried by free paths of over 1.3 nm, in modes that hold 4.6% of the heat capacity. Half is carried by phonons that are faster than 1.2 km/s, and half by those that live longer than 1.0 ps. These medians follow whichever modes still carry the heat, so more scattering can raise them.", "By frequency, 16% of the heat is carried below 40 cm⁻¹, and from there, in steps of 20 cm⁻¹, the shares are 27, 28, 11, 6, 3 and 3%, with 5% above 160. By branch, counted from the lowest at each wavevector, the first 6 carry 1, 2, 1, 2, 2 and 5%, and the other 24 together 87%.", "These are the 8 modes with the largest shares of the heat on this mesh of 1,014 wavevectors, each with its number of equivalent wavevectors, its frequency, speed and lifetime, and their joint share: branch 9 at q = (2/13, 1/13, 1/3), ×16, 48 cm⁻¹, 2.8 km/s, 2.3 ps, 3.3%; branch 9 at q = (2/13, 1/13, 2/3), ×16, 52 cm⁻¹, 2.5 km/s, 2.0 ps, 2.3%; branch 9 at q = (2/13, 0, 2/3), ×8, 51 cm⁻¹, 2.9 km/s, 1.9 ps, 1.4%; branch 10 at q = (3/13, 1/13, 1/3), ×16, 62 cm⁻¹, 2.0 km/s, 1.6 ps, 1.2%; branch 12 at q = (2/13, 1/13, 2/3), ×16, 68 cm⁻¹, 2.1 km/s, 1.4 ps, 1.0%; branch 9 at q = (1/13, 1/13, 2/3), ×8, 40 cm⁻¹, 2.6 km/s, 1.3 ps, 0.9%; branch 10 at q = (3/13, 2/13, 1/3), ×16, 68 cm⁻¹, 1.9 km/s, 1.3 ps, 0.8%; branch 12 at q = (2/13, 1/13, 1/3), ×16, 73 cm⁻¹, 2.2 km/s, 0.98 ps, 0.8%. The modes nearest Γ also stand for the longer waves that the mesh misses, so their shares, and those of the lowest frequencies, depend on the mesh. The four-phonon rates are sampled at random, so the lifetime and share of a mode that is scattered mostly that way can be far off.", "It would be 74% higher without four-phonon scattering, the same with one isotope of each element, and the same by relaxation times, which treat every collision as resisting the flow. Tunnelling between modes gives 58% of it, or 0.21 W/(m K), which is left out of the shares of the heat above. In grains of 100 nm, whose walls scatter every phonon, it is 0.37 W/(m K), or 100% as much. Of the heat in those grains, tunnelling aside, half is carried below 63 cm⁻¹ and nine tenths below 128, and the lowest three branches carry 4%. With the bulk crystal's tunnelling, the conductivity within such a grain is 0.41 W/(m K) along a, 0.41 along b and 0.28 along c. Tunnelling isn't calculated again for the mean values without four-phonon scattering, with one isotope of each element and in grains, but is held at 0.21 W/(m K).", "By the fitted force constants, the lowest optical mode at Γ is 9 cm⁻¹, moving the atoms mostly perpendicular to c, with 83% of its kinetic energy on Hg and 15% on Se; and the lowest mode of the waves that double the cell, at the zone-boundary point q = (0, 0, 1), is 9 cm⁻¹, moving the atoms mostly perpendicular to c, with 83% of its kinetic energy on Hg and 15% on Se (11% on Se1). Under 40 cm⁻¹ the fit can be off by tens of cm⁻¹, and can hide a weak instability.", "At 600 K its phonons are strongly damped. Heat then also shifts their frequencies, which is left out, and can change the value by a third or more.", "Its harmonic spectrum, by frozen waves, leaves it unsettled whether any mode is imaginary.", "The remaining notes are on the crystal's structure and ground state.", "In r²SCAN+rVV10, a gap as narrow as this crystal's is often half the real one, or less."]}, "run_times": {"this_property": ["Drawing of randomly displaced supercells: 1 s on 4 vCPUs (Intel Xeon).", "r²SCAN+rVV10 single point, 132 runs: from 18 s (30 atoms, 24 k-points) to 1.8 min (50 atoms, 48 k-points) on 16 vCPUs (AMD EPYC), summing to 99 min.", "phono3py and FourPhonon, phonon Boltzmann transport with three-phonon scattering and randomly sampled four-phonon processes, after a fit of force constants to given forces (10 atoms, 1,014 three-phonon q-points): 4.3 min on 16 vCPUs (Intel Xeon).", "Together these used 28 vCPU-hours."]}}